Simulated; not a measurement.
{"formula": "Ag2Cl6F", "space_group": "C2/c", "property": "Bader charges", "method": {"name": "r²SCAN+rVV10, with Bader's analysis of the density", "program": "our DFT code", "known_error": "In our tests on over 100 crystals, our DFT code's and VASP's mean charges of an element differed by 0.01 e in the median, and by about 0.3 e at most, in perchlorates, where our DFT code's match a calculation with all the electrons."}, "notes": ["Sites are numbered by element in the order of the structure's list, and are given only where an element's atoms differ by 0.05 e or more.", "A Bader charge is not an oxidation state: in a salt it's usually smaller, and in an alloy it also counts how the atoms share the space.", "Our own script averages the atoms' charges, and gives any maximum of the density on a bond between two like atoms of a non-metal or metalloid to those atoms.", "Electrons between the atoms, as in an electride, count as an atom's unless the density has a maximum there."], "caution": "The crystal's structure or ground state is in some doubt; see the notes after the results.", "values": {"mean_charges_e": {"Ag": 0.98, "Cl": -0.23, "F": -0.6}, "charges_of_unlike_sites_e": {"Cl1": -0.02, "Cl2": -0.29, "Cl3": -0.37}, "mean_basin_volumes_Å3": {"Ag": 17.9, "Cl": 28.1, "F": 15.6}}, "structure": {"cell": {"a": 12.103, "b": 10.284, "c": 7.373, "beta": 103.46}, "sites": [["Ag", "8f", 0.1674, 0.1581, 0.3144], ["Cl", "8f", 0.0825, 0.4983, 0.8193], ["Cl", "8f", 0.1533, 0.2327, 0.6161], ["Cl", "8f", 0.1782, 0.0927, 0.017], ["F", "4e", 0, 0.1033, 0.25]], "relaxed_in": "r²SCAN+rVV10", "starting_structure": "a calculated one from the Alexandria database"}, "ground_state": {"method": "r²SCAN+rVV10", "program": "our DFT code", "energy_above_hull_meV_per_atom": 106, "magnetic_order": "none"}, "notes_on_the_results": {"notes": ["The remaining notes are on the crystal's structure and ground state.", "The crystal's relaxation moved far from the starting structure.", "By the formula's charges, there are holes on its Ag or its anions, which r²SCAN+rVV10 may spread too far. So the real crystal may have moments or a gap, as most other salts with such holes do in our calculations."]}, "run_times": {"this_property": ["Our DFT code, r²SCAN+rVV10 single point with Bader charges (18 atoms, 245 k-points): 32 s on 16 vCPUs (Intel Xeon)."]}}